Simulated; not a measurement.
{"formula": "NaCeMnWO6", "space_group": "R3m", "property": "band gap", "method": {"name": "HSE06, without phonons or spin–orbit coupling", "program": "dft", "known_error": "In our tests on 44 magnetic insulators of 3d metals, HSE06 missed the measured gap, mostly an edge of absorption, by 0.7 eV on average, and was usually too wide."}, "notes": ["Whether the gap is direct is judged in the zone of the magnetic cell, which is twice as large as the crystal's primitive cell and folds its bands.", "Spin–orbit coupling, which is left out, splits a partly filled f shell, and may change this gap markedly.", "The remaining notes are on the crystal's structure and ground state.", "An order of f orbitals can distort a crystal far more here than it really does.", "r²SCAN+U can choose the wrong magnetic order, or give one to a crystal that really has none."], "caution": "The crystal's structure or ground state is in some doubt; see the notes after the results.", "values": {"band_gap_eV": 2.22, "gap_type": "indirect", "least_direct_gap_eV": 2.52, "band_gap_with_spin_orbit_eV": null, "sizes_of_the_largest_moments_within_atomic_spheres_μB": {"Mn": 4.08, "Ce": 0.95}}, "structure": {"cell": {"a": 5.675, "c": 13.9}, "sites": [["Na", "3a", 0, 0, 0], ["Ce", "3a", 0, 0, 0.4932], ["Mn", "3a", 0, 0, 0.7652], ["W", "3a", 0, 0, 0.267], ["O", "9b", 0.1513, 0.8487, 0.3608], ["O", "9b", 0.1711, 0.8289, 0.865]], "relaxed_in": "r²SCAN+U (U = 1 eV on Ce, 1.7 eV on Mn and 3 eV on W)", "starting_structure": "a calculated one from the Alexandria database"}, "ground_state": {"method": "r²SCAN+U", "program": "dft", "energy_above_hull_meV_per_atom": 98, "band_gap_eV": 1.38, "band_gap_with_spin_orbit_eV": 1.35, "magnetic_order": "antiferromagnetic"}, "notes_on_the_results": {"notes": ["HSE06 with spin–orbit coupling isn't set up here for magnets. The change that the coupling makes in r²SCAN+U would leave a gap of 2.19 eV, but what it does to this partly filled shell there needn't hold in HSE06.", "The remaining notes are on the crystal's structure and ground state.", "The crystal's relaxation began in space group F-43m with 10 atoms in the primitive cell, and didn't keep that symmetry.", "In rougher runs, whose k-points may differ, another magnetic order lies only 0.1 meV per Ce or Mn atom above the one that is given, and has a gap in r²SCAN+U that is about 0.4 eV wider."]}, "run_times": {"this_property": ["HSE06 single point with band energies, with its SCF unconverged, 2 runs (20 atoms, 36 k-points, bands at 10 k-points, spin-polarised): 2.4 to 3.8 min each on 16 vCPUs (Intel Xeon).", "PBEsol+U single point, 2 runs (20 atoms, 12 k-points, spin-polarised): 34 to 97 s each on 4 vCPUs (Intel Xeon).", "PBEsol+U search for the lowest filling of the orbitals (20 atoms, 12 k-points, spin-polarised, light settings): 2.8 min on 4 vCPUs (Intel Xeon).", "HSE06 single point with band energies (20 atoms, 36 k-points, bands at 10 k-points, spin-polarised): 7.2 min on 16 vCPUs (AMD EPYC).", "Together these used 3.9 vCPU-hours."]}}